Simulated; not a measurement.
{"formula": "MgCdSe2", "space_group": "P3m1", "property": "refractive index and optical absorption", "method": {"name": "r²SCAN+rVV10 by independent particles, moved to HSE06's gap, without excitons, local fields, phonons or spin–orbit coupling", "program": "dft", "known_error": "In our tests on 54 crystals with direct gaps over 1.2 eV, it missed the refractive index measured below the gap by 3% on average, while Abbe numbers were about a quarter too high, and absorption near the edge was often only half the measured."}, "notes": ["The onsets share the error of HSE06's gap. In our tests on 150 semiconductors to which it gave 1 to 4 eV, HSE06 missed the measured gap by 0.3 eV on average, and was up to about 1 eV too narrow in ionic ones.", "The remaining notes are on the crystal's structure and ground state.", "The gap in r²SCAN+rVV10 is typically 20 to 30% too narrow, by our tests."], "caution": "Some of these results are doubtful; see the notes after them.", "values": {"refractive_index_at_long_wavelengths": 2.5, "electronic_permittivity": 6.25, "refractive_index_at_589_nm": 2.8, "refractive_index_at_589_nm_by_polarisation": {"across c": 2.73, "along c": 2.92}, "birefringence_at_long_wavelengths": 0.14, "birefringence_at_589_nm": 0.188, "abbe_number": null, "onset_of_direct_absorption_at_1_per_μm_eV": 2.05, "onset_above_band_gap_eV": 0.05, "onset_of_direct_absorption_at_10_per_μm_eV": 3.52, "direct_absorption_at_589_nm_per_μm": 1.5, "efficiency_of_an_ideal_solar_cell_0.5_μm_thick_by_direct_absorption_percent": 20.8}, "structure": {"cell": {"a": 4.071, "c": 6.84}, "sites": [["Mg", "1a", 0, 0, 0], ["Cd", "1b", "1/3", "2/3", 0.4689], ["Se", "1b", "1/3", "2/3", 0.8419], ["Se", "1c", "2/3", "1/3", 0.2776]], "relaxed_in": "r²SCAN+rVV10", "starting_structure": "a calculated one from the Alexandria database"}, "ground_state": {"method": "r²SCAN+rVV10", "program": "dft", "energy_above_hull_meV_per_atom": 72, "magnetic_order": "none"}, "notes_on_the_results": {"notes": ["Every transition is moved up by 0.36 eV, which makes the least direct gap 2.00 eV, as in HSE06. That is also its band gap.", "The transition across r²SCAN+rVV10's least direct gap, at Γ, is allowed: its Kane energy 2|p|²/m is 6.17 eV, as a mean over polarisations (9.3 across c and 0.00 along c). That is summed over the 2 transitions within about 0.03 eV of the lowest.", "Some polarisation reaches 1 per μm at 2.03 eV, and at 2.15 eV all of them do, a spread of 0.13 eV. By axis, it is first reached at 2.03 eV across c and 2.15 eV along c.", "Up to 9 eV, the mean ε₂, smoothed by 0.1 eV, has peaks of 8.7 at 4.5 eV, 8.4 at 5.8 eV, 8.3 at 6.4 eV and 9.3 at 7.6 eV.", "Light of 589 nm lies above the direct gap, so the index there is the real part of a complex one, which we haven't tested and which can change fast with the wavelength. The mean index rises by 0.1077 from 656 to 486 nm, for an Abbe number of 16.7, which doesn't count, since the crystal absorbs at or near those wavelengths.", "Sunlight (AM1.5G) offers 14.6 mA/cm² above the band gap of 2.00 eV, of which a film 500 nm thick on a mirror, with no reflection at its front, absorbs 13.3. With only the radiative loss of a perfect absorber with that gap, a film's efficiency would be 20.8%.", "Spin–orbit coupling, which is left out, narrows the least direct gap by 0.14 eV, and may move the onsets by as much.", "The remaining notes are on the crystal's structure and ground state.", "Another structure of this formula, one built by analogy in space group P-4m2, lies 58 meV per atom below the crystal."]}, "run_times": {"this_property": ["HSE06 single point (4 atoms, 144 k-points): 10 s on 16 vCPUs (AMD EPYC).", "r²SCAN+rVV10 single point with independent-particle optics (4 atoms, 196 k-points, 50 bands, k·p interpolation between the k-points): 24 s on 4 vCPUs (AMD EPYC).", "r²SCAN+rVV10 single point with independent-particle optics (4 atoms, 196 k-points, 1 k-point for the optics, 8 empty bands): 14 s on 4 vCPUs (AMD EPYC).", "Together these used 5.2 vCPU-minutes."]}}